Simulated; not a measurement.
{"film": "amorphous In–Sn–Zn oxide (In:Sn:Zn = 4:1:1)", "defect": "one added H", "series": "Added H atoms in amorphous In–Sn–Zn oxide (In:Sn:Zn = 4:1:1), from site to site", "method": "Plane-wave PAW DFT in our DFT code, at the one k-point (¼, ¼, ¼) and at the film's own fixed lattice. r²SCAN found the structures, with the middle of a smooth cutoff at 330 eV in the searches and then at 540 eV. HSE06, DD-PBE0 and HISS are single points at those structures, at 510 eV. DD-PBE0 has 1/ε∞ = 0.248 of exact exchange, by the film's calculated ε∞, and HISS is a double range-separated hybrid. An even number of electrons was relaxed without spin, and then tested for a lower magnetic state in r²SCAN, but in the hybrids only at saddles with a narrow gap. \"HSE06, relaxed\" is no single point, but has each structure converged again in HSE06. At each charge DFT relaxed starting structures about the site, and for a full shell that stayed there a learned potential proposed more. The lowest form at the site was taken, which needn't be the lowest in the cell. Where hops were searched, it then settled, step by step, into any lower minimum that it reaches with its electrons kept, either over less than 0.2 eV or, if that minimum is no hop away, by a way no higher than its lowest hop. Values are for the settled form unless they say otherwise. H was searched throughout one sphere, of radius 3.5 Å about an O, so its forms lie at different places. At +1 it's a hydroxyl. At −1 it was searched as H⁻ on metal, and separately as a hydroxyl beside two electrons that metals trap within 4.2 Å of the H, and a level takes the lower of those in each method unless it says otherwise. That second search mostly began by drawing two metals together as the O between them made way, or by making room for a lone pair on any Sn, Sb or Ge. It had no learned potential, hops or settling, so how fast its form arises is unknown, and charge 0 wasn't started from it. A hop moves an O or H by over 1.5 Å to another site, or changes what an H is bonded to. It keeps any trapped electrons at every minimum and saddle on its way, and in r²SCAN has a barrier back of at least 0.15 eV. Its barrier is r²SCAN's highest saddle over the start, with no zero-point energy or correction for images. Where it has several, those within 0.1 eV of that one were tested too, and some lower ones, as where its prefactor is large. Its rate adds the waiting time over any of them that lengthens the wait by a quarter or more in some method. An untested one may still be the slowest. A rate is along that one way, and counts no time in any minimum but the start. A hop's end may fall further. A single hop may be undone, so these aren't the activation energies of diffusion. Climbing-image nudged elastic bands (NEBs) ran towards the likeliest neighbouring minima. A saddle was sought at each hump, and any that converged was relaxed down both sides, until saddles, or NEBs with no hump, joined the two ends, or a few rounds had run. The lowest hops found are given, with each sort of end in turn. Rates are from harmonic transition-state theory with quantum modes and no thermal expansion, times Skodje and Truhlar's tunnelling factor for a parabolic barrier. A prefactor is one saddle's rate divided by exp(−barrier/kT), so it includes the zero-point energy, which the barrier leaves out. Every method's rate has r²SCAN's prefactor, in which any other mode within 15 cm⁻¹ of zero counts as 15. The modes are the whole cell's, at the lower cutoff. Structures and charges are r²SCAN's. A metal counts as bonded to O and to H within 2.65 and 2.45 Å for In, 2.6 and 2.35 Å for Sn and 2.5 and 2.25 Å for Zn. A bond to O is broken or made if it passes that by 0.15 Å on both sides. Coordinates are in Å from the O, the vacant site, the H or the middle of two H.", "film's_making": "The film is modelled by 6 cubic and periodic cells of 150 atoms, with no surface and no hydrogen of their own. They're fully oxidised (In at +3, Sn at +4, Zn at +2), so no cation dopes them, and they have no carriers. A learned potential cooled each from a melt, at 30 K/ps from 1,900 to 700 K, at no pressure. Its cations began mixed at random, and cells so small can't show whether they would separate. r²SCAN relaxed the cells to zero pressure, though a cube keeps a shear stress, mostly of 1 to 2 GPa, and aged them: it put a vacancy (neutral, and +2) or a proton at each O, or a hydride beside each metal atom, relaxed, undid that and relaxed again, and kept forms that were over 0.04 eV lower with no O–O or metal–metal bond. A wider search can still find lower ones. A sputtered or ALD film isn't made so, and its structure may differ.", "known_errors": "A random sample of defects was repeated, across some tens of amorphous oxides of In or Sn with various other cations. At the same structures, 55 r²SCAN barriers differed in VASP by 0.04 eV (root mean square; 5% of their mean). Against the RPA at the same structures, 227 barriers differed by 14% of their mean in r²SCAN, 8% in HSE06, 7% in DD-PBE0 and 18% in HISS (root mean squares). On average r²SCAN's were 7% lower, and HISS's 7% higher. The following tests are of the same methods in amorphous In–Ga–Zn oxides, and not in this film. At 34 sites r²SCAN's search was repeated with twice the effort and another seed. Of their 50 lowest barriers, 37 stayed within 0.05 eV. The rest moved by a median of 24%, and three several-fold, mostly as the defect began in another form. At the full cutoff and with opposite finite differences, 12 hops' r²SCAN prefactors moved by 0.08 of a decade (root mean square; 20%), but the harmonic approximation itself wasn't tested. Converged again in cells eight times as large, in r²SCAN at the lower cutoff, 61 barriers moved by 0.10 eV (root mean square; 12% of their mean), and most where the defect rearranges the film widely. Nine more had saddles whose filled level lay over r²SCAN's conduction edge or within 0.3 eV of it, and at least four of those ionised. Even with their electrons kept at the defect, the nine fell by 25% on average (17% in HSE06 at those structures), and two by over 75%. ", "lab_check": "Nothing that this method gives for defects in this film has been checked against measurements. Against six measured amorphous oxides with Sn or Mg, HSE06's gaps were on average 31% too narrow, and HISS's and DD-PBE0's 12 and 15% off (root mean squares). What follows is of the same method in oxides of In, Ga and Zn alone. We found no measurement of single hops in a film, or of H⁻'s, so only H⁺'s long-range diffusion was tested. For H⁺ in crystalline In₂O₃, HSE06's diffusivity at 450 °C was 6 times the measured one, within our bar of 30 times, but its activation energy was 44% (0.21 eV) too high, which misses our bar of 25%. In amorphous InGaZnO₄, HSE06's diffusivity (a geometric mean of eight cells) was off from four measured ones by a factor of 12 (from the logarithms' root mean square), within the bar of 30, being about 12 times too low at 100 °C and 19 times too high at 400. Its activation energy was 54% (0.44 eV) over the slope through those four, which misses the bar of 25%, and the other methods' were 46 to 68% over. The search was widened after the first comparison, in which HSE06 had a factor of 14 and 61%. The four are from one study, by way of a later paper's figure, of films rich in H whose ratio we took to be 1:1:1, and don't lie on one line: deuterium's slope up to 200 °C is 0.89 eV, and H's from 300 °C is 1.29. In crystalline ZnO, where we set no bar as measured slopes disagree, HSE06's diffusivity at 300 °C was about 85 times two measured ones, which traps may lower. Models of films' anneals and transistors' drift that were built on like calculations have missed their tests against measurements.", "cell": {"atoms": "In40 Sn10 Zn10 O90", "side_Å": 12.44, "film's_density_g/cm³": 6.72}, "site": "cell 4, site 113, an O that was chosen at random, apart from its cell's others", "charges": [{"charge": "+1", "start": {"hydrogen_is": "a hydroxyl", "hydrogen": [{"nearest_O_Å": 0.976, "next_O_Å": 2.01, "between_those_O_Å": 2.92, "nearest_O's_metals": "Zn at 1.99 Å (4 O), In at 2.16 Å (6 O), In at 2.31 Å (6 O)", "Bader_charge_e": 0.6}]}, "search": "18 relaxations at neighbouring places, 33 NEBs and 41 saddles", "hops": [{"hop": "the proton moves to another O", "saddles_on_the_way": 2, "H_moves_Å": [1.81], "film's_change": {"furthest_move": "O by 0.47 Å", "bonds_broken": "1 In–O"}, "saddle": {"its_unstable_mode_moves_most": "H", "hydrogen": [{"nearest_O_Å": 1.197, "next_O_Å": 1.29, "between_those_O_Å": 2.49, "nearest_O's_metals": "In at 2.26 Å (6 O), In at 2.33 Å (7 O), In at 2.38 Å (5 O), In at 2.54 Å (6 O)", "Bader_charge_e": 0.6}], "atoms_within_3.5_Å_of_the_moving_H_xyz": "H 0.00 0.00 0.00; O 0.69 -0.98 0.08; O -0.76 1.01 -0.27; In 1.79 0.29 -1.54; In -0.11 -1.22 2.18; Zn -1.59 0.45 -1.96; O -0.21 -0.89 -2.41; O -2.03 -0.48 1.88; O 1.22 0.37 2.51; In -0.96 -2.53 -1.06; In -2.30 1.44 1.16; O 2.75 1.26 0.32; O 1.32 2.41 -1.67; O -0.95 -2.96 1.07; In -0.51 3.21 -0.86", "imaginary_wavenumber_cm⁻¹": 1034}, "end": {"hydrogen_is": "a hydroxyl", "hydrogen": [{"nearest_O_Å": 0.985, "next_O_Å": 1.71, "between_those_O_Å": 2.57, "nearest_O's_metals": "In at 2.16 Å (5 O), In at 2.23 Å (7 O), In at 2.43 Å (6 O)", "Bader_charge_e": 0.61}]}, "end_over_the_start_eV": {"r²SCAN": 0.16, "HSE06": 0.04, "DD-PBE0": 0.04, "HISS": -0.05, "HSE06, relaxed": 0.03}, "barrier_eV": {"r²SCAN": 0.45, "HSE06": 0.47, "DD-PBE0": 0.47, "HISS": 0.53, "HSE06, relaxed": 0.45}, "barrier's_range_across_methods": {"eV": 0.08, "percent_of_their_mean": 17}, "zero-point_change_eV": -0.14, "other_saddles_that_slow_it": [{"over_r²SCAN's_highest_eV": {"r²SCAN": -0.1, "HSE06": -0.17, "DD-PBE0": -0.18, "HISS": -0.29}, "imaginary_wavenumber_cm⁻¹": 213, "zero-point_change_eV": 0.0, "prefactor_THz": {"100 °C": 6.0, "250 °C": 6.2, "400 °C": 6.4}}], "rates": {"100 °C": {"prefactor_THz": 950.0, "log10_of_the_rate_per_second": {"r²SCAN": 8.1, "HSE06": 8.4, "DD-PBE0": 8.4, "HISS": 7.8, "HSE06, relaxed": 8.7}, "range_in_decades": 0.9, "H's_rate_over_D's": 1.5}, "250 °C": {"prefactor_THz": 330.0, "log10_of_the_rate_per_second": {"r²SCAN": 9.4, "HSE06": 9.7, "DD-PBE0": 9.6, "HISS": 9.4, "HSE06, relaxed": 9.9}, "range_in_decades": 0.5, "H's_rate_over_D's": 1.4}, "400 °C": {"prefactor_THz": 190.0, "log10_of_the_rate_per_second": {"r²SCAN": 10.1, "HSE06": 10.4, "DD-PBE0": 10.3, "HISS": 10.2, "HSE06, relaxed": 10.5}, "range_in_decades": 0.4, "H's_rate_over_D's": 1.4}}, "notes": ["Its rates, and H's over D's (in r²SCAN), count the other saddle given too, while the barrier and the prefactor beside them are those of r²SCAN's highest alone. A height over it is from single points at both saddles, as the search left them, with spin tested only at a narrow gap. Relaxed HSE06 takes HSE06's."]}, {"hop": "the proton moves to another O", "saddles_on_the_way": 1, "H_moves_Å": [2.12], "film's_change": {"furthest_move": "O by 0.27 Å"}, "saddle": {"its_unstable_mode_moves_most": "H", "hydrogen": [{"nearest_O_Å": 1.213, "next_O_Å": 1.25, "between_those_O_Å": 2.39, "nearest_O's_metals": "In at 2.13 Å (6 O), In at 2.14 Å (6 O), In at 2.18 Å (6 O)", "Bader_charge_e": 0.6}], "atoms_within_3.5_Å_of_the_moving_H_xyz": "H 0.00 0.00 0.00; O -0.54 -0.47 0.98; O 0.31 0.95 -0.74; In -1.14 1.61 0.71; In 1.29 -1.36 1.62; Zn -0.38 0.37 -2.45; O 2.14 -1.45 -0.40; O -1.78 -1.65 -1.21; In -1.98 -2.05 1.06; In 0.40 -2.62 -1.51; O 0.00 1.98 2.43; O 0.24 -3.08 0.64; O 1.07 -0.92 -2.86; O 2.49 0.28 1.99; O -2.84 1.36 -0.76; In 2.91 0.10 -1.90", "imaginary_wavenumber_cm⁻¹": 1098}, "end": {"hydrogen_is": "a hydroxyl", "hydrogen": [{"nearest_O_Å": 0.981, "next_O_Å": 1.86, "between_those_O_Å": 2.66, "nearest_O's_metals": "In at 2.14 Å (6 O), In at 2.21 Å (6 O), In at 2.23 Å (6 O)", "Bader_charge_e": 0.59}]}, "end_over_the_start_eV": {"r²SCAN": 0.27, "HSE06": 0.29, "DD-PBE0": 0.29, "HISS": 0.34, "HSE06, relaxed": 0.29}, "barrier_eV": {"r²SCAN": 0.63, "HSE06": 0.68, "DD-PBE0": 0.68, "HISS": 0.8, "HSE06, relaxed": 0.67}, "barrier's_range_across_methods": {"eV": 0.16, "percent_of_their_mean": 23}, "zero-point_change_eV": -0.12, "rates": {"100 °C": {"prefactor_THz": 370.0, "log10_of_the_rate_per_second": {"r²SCAN": 6.0, "HSE06": 5.4, "DD-PBE0": 5.3, "HISS": 3.8, "HSE06, relaxed": 5.5}, "range_in_decades": 2.2, "H's_rate_over_D's": 5.4}, "250 °C": {"prefactor_THz": 89.0, "log10_of_the_rate_per_second": {"r²SCAN": 7.8, "HSE06": 7.4, "DD-PBE0": 7.4, "HISS": 6.3, "HSE06, relaxed": 7.5}, "range_in_decades": 1.6, "H's_rate_over_D's": 3.1}, "400 °C": {"prefactor_THz": 45.0, "log10_of_the_rate_per_second": {"r²SCAN": 8.9, "HSE06": 8.6, "DD-PBE0": 8.5, "HISS": 7.7, "HSE06, relaxed": 8.6}, "range_in_decades": 1.2, "H's_rate_over_D's": 2.4}}}, {"hop": "the proton moves to another O", "saddles_on_the_way": 1, "H_moves_Å": [1.71], "film's_change": {"furthest_move": "Zn by 0.31 Å"}, "saddle": {"its_unstable_mode_moves_most": "H", "hydrogen": [{"nearest_O_Å": 1.224, "next_O_Å": 1.31, "between_those_O_Å": 2.52, "nearest_O's_metals": "Sn at 2.06 Å (6 O), In at 2.14 Å (6 O), Sn at 2.44 Å (6 O)", "Bader_charge_e": 0.61}], "atoms_within_3.5_Å_of_the_moving_H_xyz": "H 0.00 0.00 0.00; O 0.62 -0.23 1.03; O -0.86 0.32 -0.94; O 0.60 -2.28 -0.76; In -0.35 -2.13 1.25; Sn 0.39 1.54 2.05; O 0.55 2.59 0.11; In -2.56 0.63 0.34; O 2.58 0.41 -0.63; O -2.25 -1.30 1.03; In 1.49 -0.62 -2.34; O -1.56 1.35 2.05; In -0.73 2.43 -1.69; O 1.09 1.57 -2.51; Zn -1.76 -0.38 -2.64; Sn 3.05 -0.18 1.22", "imaginary_wavenumber_cm⁻¹": 1222}, "end": {"hydrogen_is": "a hydroxyl", "hydrogen": [{"nearest_O_Å": 0.982, "next_O_Å": 1.99, "between_those_O_Å": 2.59, "nearest_O's_metals": "Sn at 2.14 Å (6 O), In at 2.19 Å (6 O), Sn at 2.32 Å (6 O)", "Bader_charge_e": 0.62}]}, "end_over_the_start_eV": {"r²SCAN": 0.49, "HSE06": 0.48, "DD-PBE0": 0.48, "HISS": 0.52, "HSE06, relaxed": 0.48}, "barrier_eV": {"r²SCAN": 0.9, "HSE06": 0.94, "DD-PBE0": 0.94, "HISS": 1.08, "HSE06, relaxed": 0.94}, "barrier's_range_across_methods": {"eV": 0.18, "percent_of_their_mean": 19}, "zero-point_change_eV": -0.13, "rates": {"100 °C": {"prefactor_THz": 830.0, "log10_of_the_rate_per_second": {"r²SCAN": 2.8, "HSE06": 2.2, "DD-PBE0": 2.2, "HISS": 0.3, "HSE06, relaxed": 2.2}, "range_in_decades": 2.5, "H's_rate_over_D's": 6.6}, "250 °C": {"prefactor_THz": 160.0, "log10_of_the_rate_per_second": {"r²SCAN": 5.6, "HSE06": 5.2, "DD-PBE0": 5.1, "HISS": 3.8, "HSE06, relaxed": 5.2}, "range_in_decades": 1.8, "H's_rate_over_D's": 3.5}, "400 °C": {"prefactor_THz": 76.0, "log10_of_the_rate_per_second": {"r²SCAN": 7.2, "HSE06": 6.8, "DD-PBE0": 6.8, "HISS": 5.8, "HSE06, relaxed": 6.9}, "range_in_decades": 1.4, "H's_rate_over_D's": 2.6}}}]}, {"charge": "−1", "start": {"hydrogen_is": "H on metal", "hydrogen": [{"nearest_O_Å": 2.594, "its_metals": "In at 1.75 Å (4 O), In at 1.91 Å (5 O)", "Bader_charge_e": -0.38}]}, "search": "41 relaxations at neighbouring places, 36 NEBs and 41 saddles", "ionising": "It can give electrons to the conduction band, as it becomes a hydroxyl. In r²SCAN the lowest such way found has its top 0.60 eV over the start. That is only an upper bound, and has no rate, since the band lies well over its true edge at this k-point.", "hops": [{"hop": "from H on metal to a hydroxyl", "saddles_on_the_way": 1, "H_moves_Å": [1.79], "film's_change": {"furthest_move": "In by 0.83 Å", "move_over_0.5_Å": "1 In", "bonds_broken": "1 In–O", "bonds_made": "1 In–O"}, "saddle": {"its_unstable_mode_moves_most": "H", "hydrogen": [{"nearest_O_Å": 1.535, "its_metals": "In at 1.88 Å (3 O), In at 2.19 Å (5 O)", "Bader_charge_e": -0.05}], "atoms_within_3.5_Å_of_the_moving_H_xyz": "H 0.00 0.00 0.00; O -1.28 0.60 0.60; In 1.29 -1.33 -0.26; In 0.18 0.95 -1.96; O -1.10 -2.24 0.47; O -1.38 -0.59 -2.10; Sn -2.41 -0.89 -0.34; O 1.37 2.20 -0.45; O 0.72 0.27 2.70; O 2.99 0.05 0.30; In 2.04 1.48 1.67; In -1.24 0.95 2.79; O -1.59 2.21 -2.03; Zn 1.26 -1.58 2.78; In -2.57 2.32 -0.11; O 1.80 -2.72 1.20", "imaginary_wavenumber_cm⁻¹": 858}, "end": {"hydrogen_is": "a hydroxyl", "hydrogen": [{"nearest_O_Å": 0.974, "next_O_Å": 2.38, "between_those_O_Å": 2.8, "nearest_O's_metals": "Sn at 2.18 Å (6 O), In at 2.32 Å (6 O), In at 2.32 Å (5 O)", "Bader_charge_e": 0.54}], "trapped_electrons": {"of_the_highest_filled_level": "In with 3 O has 22% (and gains 0.73 e), In with 5 O has 10% (and gains 0.29 e)", "closest_of_those_metals": "In–In at 2.88 Å, against 3.34 in the perfect film"}}, "end_over_the_start_eV": {"r²SCAN": -0.64, "HSE06": -0.73, "DD-PBE0": -0.72, "HISS": -0.58, "HSE06, relaxed": -0.76}, "barrier_eV": {"r²SCAN": 0.37, "HSE06": 0.4, "DD-PBE0": 0.41, "HISS": 0.59, "HSE06, relaxed": 0.4}, "barrier's_range_across_methods": {"eV": 0.22, "percent_of_their_mean": 51}, "zero-point_change_eV": -0.08, "rates": {"100 °C": {"prefactor_THz": 350.0, "log10_of_the_rate_per_second": {"r²SCAN": 9.5, "HSE06": 9.1, "DD-PBE0": 9.0, "HISS": 6.5, "HSE06, relaxed": 9.1}, "range_in_decades": 3.0, "H's_rate_over_D's": 2.5}, "250 °C": {"prefactor_THz": 170.0, "log10_of_the_rate_per_second": {"r²SCAN": 10.7, "HSE06": 10.4, "DD-PBE0": 10.3, "HISS": 8.5, "HSE06, relaxed": 10.4}, "range_in_decades": 2.1, "H's_rate_over_D's": 1.9}, "400 °C": {"prefactor_THz": 120.0, "log10_of_the_rate_per_second": {"r²SCAN": 11.3, "HSE06": 11.1, "DD-PBE0": 11.1, "HISS": 9.7, "HSE06, relaxed": 11.1}, "range_in_decades": 1.7, "H's_rate_over_D's": 1.6}}, "notes": ["At the end, in r²SCAN, the highest filled level lies over the conduction edge or within 0.3 eV of it, so in a larger cell the band may take its electrons."]}, {"hop": "H moves among the metals", "saddles_on_the_way": 1, "H_moves_Å": [3.64], "film's_change": {"furthest_move": "O by 1.04 Å", "move_over_0.5_Å": "4 O, 1 Zn and 3 In", "bonds_broken": "6 In–O and 1 Zn–O", "bonds_made": "7 In–O and 1 Zn–O"}, "saddle": {"its_unstable_mode_moves_most": "H", "hydrogen": [{"nearest_O_Å": 1.954, "its_metals": "In at 1.73 Å (4 O)", "Bader_charge_e": -0.27}], "atoms_within_3.5_Å_of_the_moving_H_xyz": "H 0.00 0.00 0.00; In 1.51 0.08 0.86; O -1.83 -0.63 -0.27; O 0.96 1.19 -1.85; In -1.58 -0.31 1.87; O 0.34 -1.08 2.28; O 0.82 2.27 0.93; O 2.27 -1.30 -0.86; In -0.21 -0.08 -3.08; Sn 0.41 2.92 -1.05; O -1.65 2.63 -0.70; In 0.69 -2.81 -1.38; In -2.99 1.06 -1.06; O -0.90 -2.01 -2.61", "imaginary_wavenumber_cm⁻¹": 133}, "end": {"hydrogen_is": "H on metal", "hydrogen": [{"nearest_O_Å": 2.093, "its_metals": "In at 1.85 Å (5 O), In at 1.96 Å (4 O)", "Bader_charge_e": -0.41}]}, "end_over_the_start_eV": {"r²SCAN": 0.98, "HSE06": 1.05, "DD-PBE0": 1.05, "HISS": 1.27, "HSE06, relaxed": 1.01}, "barrier_eV": {"r²SCAN": 1.27, "HSE06": 1.35, "DD-PBE0": 1.36, "HISS": 1.61, "HSE06, relaxed": 1.31}, "barrier's_range_across_methods": {"eV": 0.34, "percent_of_their_mean": 25}, "zero-point_change_eV": -0.09, "rates": {"100 °C": {"prefactor_THz": 3700.0, "log10_of_the_rate_per_second": {"HSE06": -2.7, "DD-PBE0": -2.8, "HISS": -6.2, "HSE06, relaxed": -2.1}, "range_in_decades": 4.0, "H's_rate_over_D's": 1.3}, "250 °C": {"prefactor_THz": 2700.0, "log10_of_the_rate_per_second": {"HSE06": 2.4, "DD-PBE0": 2.3, "HISS": -0.1, "HSE06, relaxed": 2.8}, "range_in_decades": 2.9, "H's_rate_over_D's": 1.2}, "400 °C": {"prefactor_THz": 2400.0, "log10_of_the_rate_per_second": {"HSE06": 5.2, "DD-PBE0": 5.2, "HISS": 3.3, "HSE06, relaxed": 5.6}, "range_in_decades": 2.2, "H's_rate_over_D's": 1.2}}, "notes": ["At the saddle, in r²SCAN, the highest filled level lies over the conduction edge or within 0.3 eV of it, so in a larger cell the band may take its electrons.", "Its prefactor is unusually large, as the modes are much softer at the saddle. The harmonic rate may be too high."]}]}], "note_on_the_runs": "A run of rough relaxations has up to four, with the time of all and the steps of the longest.", "run_times": ["rough r²SCAN relaxations of a search, in our DFT code, 17 runs (151 atoms): 156 to 1,128 s each on 4 vCPUs (AMD EPYC, Intel Xeon).", "rough r²SCAN bands, with their saddles and descents, in our DFT code, 69 runs (151 atoms): 149 to 6,521 s each on 4 vCPUs (AMD EPYC, AMD EPYC 9755, Intel Xeon).", "r²SCAN saddle search and single point, in our DFT code, 6 runs (151 atoms): 183 to 313 s each on 8 vCPUs (AMD EPYC, AMD EPYC 9755).", "single points in HSE06, DD-PBE0, HISS, with the search for lower states, in our DFT code, 9 runs (151 atoms): 516 to 1,569 s each on 16 vCPUs (AMD EPYC, Intel Xeon).", "HSE06 saddle search and single point, in our DFT code, 5 runs (151 atoms): 525 to 2,532 s each on 16 vCPUs (AMD EPYC, Intel Xeon, Intel Xeon 6975P-C, Intel Xeon Platinum 8488C).", "r²SCAN relaxation and single point, in our DFT code, 5 runs (151 atoms): 150 to 244 s each on 8 vCPUs (AMD EPYC, AMD EPYC 9755).", "HSE06 relaxation and single point, in our DFT code, 5 runs (151 atoms): 409 to 1,904 s each on 16 vCPUs (AMD EPYC, Intel Xeon).", "the whole cell's rough r²SCAN force constants, by finite differences, in our DFT code, 7 runs (151 atoms): 2,183 to 6,165 s each on 16 vCPUs (AMD EPYC, Intel Xeon).", "single points in HSE06, DD-PBE0, HISS, with the search for lower states, in our DFT code (151 atoms): 1,693 s on 32 vCPUs (Intel Xeon).", "the whole cell's rough r²SCAN force constants, by finite differences, in our DFT code (151 atoms): 193 s on one H100.", "single points in r²SCAN, HSE06, DD-PBE0, HISS, with the search for lower states, in our DFT code, 2 runs (151 atoms): 47 to 82 s each on one H100."]}